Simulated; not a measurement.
{"formula": "Sr2CuFeO6", "space_group": "P4/mmm", "property": "Bader charges", "method": {"name": "r²SCAN+U (U = 3 eV on Cu and 2.5 eV on Fe), with Bader's analysis of the density", "program": "our DFT code", "known_error": "In our tests on over 100 crystals, our DFT code's and VASP's mean charges of an element differed by 0.01 e in the median, and by about 0.3 e at most, in perchlorates, where our DFT code's match a calculation with all the electrons."}, "notes": ["Sites are numbered by element in the order of the structure's list, and are given only where an element's atoms differ by 0.05 e or more.", "A Bader charge is not an oxidation state: in a salt it's usually smaller, and in an alloy it also counts how the atoms share the space.", "Our own script averages the atoms' charges, and gives any maximum of the density on a bond between two like atoms of a non-metal or metalloid to those atoms.", "Electrons between the atoms, as in an electride, count as an atom's unless the density has a maximum there.", "The remaining notes are on the crystal's structure and ground state.", "r²SCAN+U can choose the wrong magnetic order, or give one to a crystal that really has none."], "caution": "The crystal's structure or ground state is in some doubt; see the notes after the results.", "values": {"mean_charges_e": {"Sr": 1.64, "Cu": 1.39, "Fe": 1.96, "O": -1.1}, "charges_of_unlike_sites_e": {"O1": -1.14, "O2": -1.07, "O3": -1.1}, "mean_basin_volumes_Å3": {"Sr": 15.0, "Cu": 7.1, "Fe": 6.5, "O": 11.6}}, "structure": {"cell": {"a": 3.841, "c": 7.693}, "sites": [["Sr", "2g", 0, 0, 0.2427], ["Cu", "1c", 0.5, 0.5, 0], ["Fe", "1d", 0.5, 0.5, 0.5], ["O", "2e", 0, 0.5, 0.5], ["O", "2f", 0, 0.5, 0], ["O", "2h", 0.5, 0.5, 0.2563]], "relaxed_in": "r²SCAN+U (U = 3 eV on Cu and 2.5 eV on Fe)", "starting_structure": "a calculated one, made by putting other elements into a structure from the Materials Project or the Crystallography Open Database and relaxing it with the learned potential PET-OMat"}, "ground_state": {"method": "r²SCAN+U", "program": "our DFT code", "energy_above_hull_meV_per_atom": 84, "magnetic_order": "ferrimagnetic"}, "notes_on_the_results": {"notes": ["The remaining notes are on the crystal's structure and ground state.", "The crystal comes out as a metal with its U, which suits insulators: a U favours moments, and an order of charges or orbitals that would open a gap can be missed."]}, "run_times": {"this_property": ["Our DFT code, r²SCAN+U single point with Bader charges (40 atoms, 196 k-points, spin-polarised): 2.0 min on 16 vCPUs (AMD EPYC)."]}}